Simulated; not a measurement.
{"formula": "SnP2Se3S3", "space_group": "R3", "property": "dielectric response", "method": {"name": "r²SCAN perturbation theory for the field, and r²SCAN+rVV10 finite displacements for the vibrations, at 0 K", "program": "dft", "known_error": "In our tests against measurements, in r²SCAN, electronic permittivities of main-group and closed-shell compounds were typically 4% too high (65 crystals), and static ones under 20 were 4% off (85, mostly measured at room temperature)."}, "notes": ["In our tests on crystals that have gaps under 1.5 eV and no Pb or Bi, the electronic permittivity was up to 40% off.", "The indices and the reflectance, at normal incidence, hold well below the gap and above the vibrations, and the polarisability is by Clausius and Mossotti's relation. A single permittivity is a mean over directions, and the single index and the reflectance follow from the mean electronic permittivity. The principal indices are listed lowest first, and the birefringence is their spread.", "Tensors have x along a and y in the plane of a and b, and a Born tensor is that of the atom at its site's listed position, with a row for each direction of the field. An element's sites are numbered in the structure's order.", "The listed frequencies are harmonic, at Γ and transverse, with each degenerate set given once. Stability away from Γ wasn't calculated.", "The static permittivity is for a cell that keeps its shape, so it leaves out any part from a piezoelectric strain.", "The values leave out spin–orbit coupling."], "caution": "Some of these results are doubtful; see the notes after them.", "values": {"static_permittivity": 11.2, "electronic_permittivity": 7.41, "ionic_permittivity": 3.75, "refractive_index": 2.72, "principal_refractive_indices": [2.286, 2.915, 2.915], "birefringence": 0.629, "reflectance_below_the_gap": 0.214, "electronic_polarisability_Å3_per_formula_unit": 35.8, "static_permittivity_tensor": [[13.8, 0, 0], [0, 13.8, 0], [0, 0, 5.84]], "electronic_permittivity_tensor": [[8.5, 0, 0], [0, 8.5, 0], [0, 0, 5.22]], "born_charges_e": [{"site": "Sn", "mean": 4.05, "tensor": [[4.77, 0.02, 0], [-0.02, 4.77, 0], [0, 0, 2.61]]}, {"site": "P1", "mean": 2.27, "tensor": [[3.05, 1.14, 0], [-1.14, 3.05, 0], [0, 0, 0.71]]}, {"site": "P2", "mean": 1.86, "tensor": [[2.58, -0.87, 0], [0.87, 2.58, 0], [0, 0, 0.41]]}, {"site": "Se", "mean": -1.25, "tensor": [[-1.92, -0.49, 0.12], [-0.47, -1.33, 0.48], [0.03, 0.17, -0.49]]}, {"site": "S", "mean": -1.48, "tensor": [[-2.54, 0.3, -0.12], [0.48, -1.15, -0.11], [-0.05, -0.11, -0.75]]}], "infrared_active_frequencies_cm-1": [66, 80, 111, 112, 131, 148, 167, 188, 195, 236, 270, 323, 399, 451, 516, 543], "permittivity_that_each_adds": [0.36, 0.05, 1.11, 0.05, 0.64, 0.01, 0.46, 0.02, 0.3, 0.02, 0.18, 0.06, 0.01, 0.21, 0.0, 0.28], "other_optical_frequencies_cm-1": [], "highest_polar_longitudinal_frequency_cm-1": 558}, "structure": {"cell": {"a": 6.201, "c": 19.851}, "sites": [["Sn", "3a", 0, 0, 0], ["P", "3a", 0, 0, 0.2784], ["P", "3a", 0, 0, 0.3908], ["Se", "9b", 0.002, 0.3275, 0.7542], ["S", "9b", 0.0284, 0.6873, 0.917]], "relaxed_in": "r²SCAN+rVV10", "starting_structure": "a calculated one, made by putting other elements into a structure from the Materials Project or the Crystallography Open Database and relaxing it with the learned potential PET-OMat"}, "ground_state": {"method": "r²SCAN+rVV10", "program": "dft", "energy_above_hull_meV_per_atom": 8, "magnetic_order": "none"}, "notes_on_the_results": {"notes": ["The least direct gap is only 1.20 eV in r²SCAN+rVV10, whose gaps are usually too narrow, so the electronic permittivity and the figures that grow with it may be too large. In our tests r²SCAN's ε∞ was 7% above measurement in GaAs, but 29% in Cu₂O, whose band edge has d states.", "Of the 3.75 that the ions add to the mean permittivity, 1.11 comes from the vibration at 111 cm⁻¹ (kinetic energy 56% S, 27% Se and 11% Sn), 0.64 from that at 131 cm⁻¹ (41% Sn and 41% Se) and 0.46 from that at 167 cm⁻¹ (69% Se and 21% S). The lowest vibration that adds 0.1 or more is at 66 cm⁻¹ (77% Se and 14% S), and adds 0.36. The polar vibrations' mean frequency, weighted by what each adds and taken over inverse squares, is 122 cm⁻¹.", "The lowest optical vibration's kinetic energy is 77% Se and 14% S, and the highest one's 62% P and 38% S.", "The remaining notes are on the crystal's structure and ground state.", "At its size, the gap in r²SCAN+rVV10 is typically 20 to 40% too narrow, by our tests, and can be under half the real one."]}, "run_times": {"this_property": ["r²SCAN+rVV10 finite-difference Γ-point phonons with their ground state (9 atoms, 100 k-points): 84 s on 16 vCPUs (AMD EPYC).", "r²SCAN DFPT permittivity and Born charges with their ground state (9 atoms, 100 k-points, further k-points of its own for the field's response): 6.2 min on 4 vCPUs (AMD EPYC 7R32).", "Together these used 47 vCPU-minutes."]}}